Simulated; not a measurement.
{"material": "amorphous Al₅₉Sc₃₄Hf₇ oxide", "nominal_atomic_percent": {"Al": 23.27, "Hf": 2.76, "O": 60.55, "Sc": 13.41}, "how_its_cells_were_made": "The learned potential PET-MAD-S 1.6 cooled 6 melts of about 100 atoms (starting temperature 3100 to 3600 K) at 68 to 220 K/ps, with its pressure corrected to DFT's, to 45% of their starting temperature, and then to 300 K in a few ps. VASP, in r²SCAN+rVV10 without spin, then relaxed each glass's atoms and volume at 0 K. Springs kept the hot anions from pairing. So fast a quench leaves more disorder than a real glass has, and the composition may really crystallise or unmix.", "cell": "Number 1 of 6. One cell's values scatter about the glass's.", "atoms_in_the_cell": {"Al": 23, "Hf": 3, "O": 60, "Sc": 13}, "structure": {"method": "A learned potential's quench, last relaxed in r²SCAN+rVV10 by our DFT code.", "cubic_cell_side_angstrom": 10.481, "positions_angstrom": {"Al": [[4.02, 10.39, 4.05], [6.94, 9.66, 2.23], [1.58, 7.98, 9.7], [8.82, 3.25, 9.15], [7.6, 10.33, 7.4], [1.4, 9.24, 2.23], [5.8, 2.38, 4.8], [7.66, 1.69, 2.51], [5.09, 1.27, 7.06], [8.41, 2.47, 6.42], [4.62, 4.22, 6.75], [4.89, 9.62, 9.02], [3.18, 7.62, 4.35], [4.93, 1.1, 1.14], [1.01, 4.01, 0.03], [7.52, 7.71, 8.43], [9.67, 6.14, 8.96], [2.12, 5.39, 8.26], [3.99, 8.94, 1.57], [7.45, 5.48, 6.86], [8.4, 9.48, 4.57], [9.99, 3.08, 3.55], [9.44, 8.16, 0.88]], "Hf": [[0.62, 0.76, 4.88], [10.3, 0.07, 8.62], [2.57, 9.54, 6.8]], "O": [[1.47, 0.66, 9.69], [2.27, 8.68, 0.73], [10.02, 6.65, 4.63], [9.36, 2.22, 4.96], [2.39, 6.62, 3.09], [1.99, 3.82, 9.06], [8.53, 9.18, 8.33], [0.58, 5.95, 7.76], [8.82, 1.09, 7.4], [9.97, 9.81, 0.19], [7.22, 9.67, 5.85], [7.93, 6.41, 9.65], [7.18, 5.39, 5.12], [1.38, 5.21, 1.21], [5.29, 9.61, 2.82], [6.0, 8.17, 9.4], [8.75, 6.66, 7.38], [4.2, 8.98, 5.33], [3.97, 4.38, 2.32], [10.01, 9.52, 5.19], [9.74, 1.87, 9.63], [6.86, 5.46, 2.17], [1.53, 2.61, 0.96], [6.08, 0.23, 8.17], [2.96, 9.1, 3.09], [0.79, 0.33, 2.72], [3.49, 5.45, 7.2], [10.43, 7.34, 10.03], [9.2, 2.4, 2.04], [0.04, 8.22, 2.33], [0.97, 0.57, 6.92], [7.5, 8.13, 3.85], [6.68, 2.22, 6.32], [1.09, 8.82, 8.16], [6.01, 4.8, 7.7], [2.48, 0.24, 5.0], [3.81, 8.49, 8.14], [8.06, 0.14, 3.29], [2.65, 6.54, 9.53], [7.66, 8.55, 1.12], [3.69, 0.44, 7.92], [7.44, 3.49, 10.21], [5.03, 5.5, 10.15], [4.48, 10.1, 0.24], [4.7, 7.38, 1.42], [6.35, 7.19, 7.1], [6.66, 0.85, 1.34], [3.93, 1.28, 2.63], [1.97, 7.85, 5.69], [6.67, 2.8, 3.38], [4.88, 0.99, 5.26], [9.86, 4.52, 9.92], [9.55, 4.65, 3.1], [4.74, 3.76, 5.08], [4.72, 6.66, 4.4], [9.1, 6.46, 1.61], [4.43, 2.8, 7.79], [4.43, 2.34, 0.01], [8.55, 3.88, 7.48], [1.17, 2.7, 3.92]], "Sc": [[5.61, 3.74, 9.52], [0.09, 7.42, 6.29], [3.29, 5.94, 1.21], [0.13, 1.09, 0.89], [5.96, 8.01, 5.29], [8.5, 4.62, 1.26], [8.28, 6.26, 3.7], [0.48, 6.27, 2.76], [5.43, 4.99, 3.57], [2.69, 2.86, 2.58], [4.7, 6.7, 8.46], [2.88, 1.91, 9.19], [6.49, 6.91, 0.63]]}}, "density": {"method": "The volume that VASP's r²SCAN+rVV10 gave after the learned potential's quench.", "known_error": "It was 4% from the measured density (root mean square) in 45 oxide glasses and dense films.", "g_per_cm3": 3.9}, "thermal_conductivity": {"method": "Calculated by the harmonic theory of Allen and Feldman, in r²SCAN+rVV10 without spin, by our plane-wave PAW DFT code. That relaxed the cell's atoms again at its volume, to 0.003 eV/Å, and found its force constants by perturbation theory, at 500 eV and Γ. They were interpolated to 4×4×4 wavevectors, with the long-ranged forces of the Born charges. A mode's diffusivity sums its couplings to the others by the heat flux, and we gave that sum's delta function a Gaussian's standard deviation of 1.4 meV, which is four spacings of the lower half of the modes. The modes have Bose–Einstein statistics, and the structure is frozen at every temperature. Anharmonicity, the long free paths of sound waves, any electrons' heat and a film's interfaces are left out.", "known_error": "It usually reads low, and it failed its check on films. For about 55 bulk oxide glasses at room temperature, it gave a median 0.8 of the measured value, and 0.65 to 1.1 for eight in ten. About a quarter of those were measured as diffusivities, which we multiplied by our own heat capacities. For 19 oxide and nitride films the median was 0.8 too, but that range was 0.5 to 1.6, and it predicted the changes between one laboratory's films no better than assuming none. In–Zn and In–Ga–Zn oxides read 0.45 to 0.75, and no oxide of Hf or Zr could be checked. Other temperatures are nearly unchecked, and the cold values can be much lower still, as Si₃N₄'s was at 100 K.", "at_300_k_w_per_m_k": 1.22, "along_x_y_and_z_at_300_k_w_per_m_k": [1.27, 1.23, 1.17], "by_temperature_w_per_m_k": {"100 K": 0.503, "150 K": 0.772, "200 K": 0.973, "250 K": 1.12, "300 K": 1.22, "400 K": 1.36, "500 K": 1.43, "600 K": 1.48}}, "dielectric_response": {"method": "Perturbation theory in r²SCAN+rVV10 by our DFT code, on a shifted 2×2×2 mesh, with the ions' part from the harmonic modes at Γ. One soft mode can dominate that part in a cell.", "known_error": "These weren't themselves checked against measurements. In 356 oxide cells both constants were a median 2% above those of a method in VASP, whose static constant erred by about 25% against measured oxides. That one was 1.6 to 1.8 times too high for five of nine films with much La or Zr, and only 0.4 to 0.6 of the four highest measured constants, those of Nb₂O₅, SrTa₂O₆, LaLuO₃ and a bismuth borate.", "electronic_dielectric_constant": 3.37, "static_dielectric_constant": 11.9, "mean_born_charges_e": {"Al": 2.8, "Hf": 4.75, "O": -2.09, "Sc": 3.58}}, "notes_on_the_results": {"remarks": ["1 of the 6 melts showed Bragg peaks at first, and ended amorphous only when cooled again, faster."]}, "run_times": ["r²SCAN+rVV10 relaxation, perturbation theory with a field and Allen–Feldman sums in our DFT code (99 atoms): 395 s on 16 vCPUs (AMD EPYC)."]}